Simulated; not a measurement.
{"formula": "SrCaTi2O6", "space_group": "Pmc2_1", "property": "surface energy and band edges", "of": {"face": "(1 0 0)", "terminations": ["SrO, with O at 1.76 Å beneath it as cut", "O, with Ti at 0.20 Å beneath it as cut"]}, "method": {"name": "r²SCAN on a slab, with HSE06 for the band edges that are marked so", "program": "dft", "known_error": "In our tests on ten faces, ionisation energies were on average 0.4 eV off in HSE06 and 0.8 in r²SCAN, and up to 1.1 and 1.7 too low (MgO), and seven faces' affinities 0.3 and 0.4 eV off on average, and up to 0.9 and 1.2; the surface energy is untested."}, "notes": ["The band edges are the crystal's own, and leave out the face's states in the gap, which either side may hold.", "The cut breaks 26.6 Sr–O (2.48 to 3.11 Å) and 6.6 Ti–O (1.99 Å) bonds per nm², for the two new faces together.", "The slab's two sides differ, so its energy and stress are their means, and any pair of numbers is in the order of the terminations.", "The slab is bare and stoichiometric. A learned potential (PET-OMat) chose its cut and starting positions, from which r²SCAN relaxed it, with its middle held. A reconstruction may have been missed.", "The remaining notes are on the crystal's structure and ground state.", "The gap in r²SCAN is typically 20 to 30% too narrow, by our tests."], "caution": "Some of these results are doubtful; see the notes after them.", "structure": {"cell": {"a": 7.712, "b": 5.474, "c": 5.499}, "sites": [["Sr", "2a", 0, 0.2512, 0], ["Ca", "2b", 0.5, 0.2449, 0.0496], ["Ti", "4c", 0.255, 0.2541, 0.5239], ["O", "2a", 0, 0.2049, 0.5101], ["O", "2b", 0.5, 0.3168, 0.4894], ["O", "4c", 0.2286, 0.4738, 0.2286], ["O", "4c", 0.287, 0.0289, 0.783]], "relaxed_in": "r²SCAN", "starting_structure": "a calculated one from the Alexandria database", "slab": {"atoms": 60, "thickness_A": 23.1, "surface_cell": {"a": 5.47, "b": 5.5, "gamma": 90.0}}}, "values": {"mean_surface_energy_J_per_m2": 1.23, "ionisation_energy_eV": [3.7, 6.75], "electron_affinity_eV": [0.95, 4.0], "ionisation_energy_hse06_eV": [4.38, 7.4], "electron_affinity_hse06_eV": [0.5, 3.53], "filled_surface_states_above_valence_top_eV": 0.86, "empty_surface_states_below_conduction_bottom_eV": 0.24, "mean_tensile_surface_stress_averaged_over_directions_N_per_m": 2.1, "outer_atoms_move_out_from_slab_middle_A": [{"Sr": -0.14, "O": -0.01}, {"O": 0.03}]}, "ground_state": {"method": "r²SCAN", "program": "dft", "energy_above_hull_meV_per_atom": 13, "magnetic_order": "none"}, "notes_on_the_results": {"notes": ["The lowest of the face's empty states lies only 1.19 eV under the lower of the two vacuum levels. If it's on that side, it may reach well outside the face.", "Another cut of this face gives 1.24 J/m², as the mean of its two sides."]}, "run_times": {"this_property": ["The learned potential PET-OMat, first guess at the structure, which DFT may not use (20 atoms): 11 s on 4 vCPUs (Intel Xeon).", "The learned potential PET-OMat, screening and relaxations of candidate slabs, 4 runs (at most 128 atoms): from 80 s (1 face) to 10 min (12 faces) on 16 vCPUs (AMD EPYC), summing to 16 min.", "r²SCAN relaxation in a fixed cell, 10 runs (cell with vacuum): from 24 s (40 atoms, 9 k-points, 6 steps) to 2.7 min (120 atoms, 6 k-points, 9 steps) on 16 vCPUs (Intel Xeon), summing to 11 min.", "r²SCAN single point, 8 runs: from 21 s (20 atoms, 60 k-points) to 63 s (40 atoms, 9 k-points, cell with vacuum) on 4 vCPUs (Intel Xeon), summing to 5.8 min.", "r²SCAN single point, 16 runs: from 21 s (80 atoms, 3 k-points, cell with vacuum) to 3.0 min (60 atoms, 80 k-points, cell with vacuum) on 16 vCPUs (Intel Xeon), summing to 16 min.", "r²SCAN single point with band energies, 5 runs (cell with vacuum): from 57 s (60 atoms, 12 k-points, bands at 22 k-points) to 5.3 min (120 atoms, 8 k-points, bands at 18 k-points) on 16 vCPUs (Intel Xeon), summing to 14 min.", "r²SCAN single point with band energies, 2 runs (20 atoms, bands at 1 k-point): 17 s (32 k-points) and 23 s (54 k-points) on 4 vCPUs (Intel Xeon).", "HSE06 single point with band energies (20 atoms, 54 k-points, bands at 1 k-point): 40 s on 16 vCPUs (Intel Xeon).", "HSE06 single point, 5 runs (cell with vacuum): from 46 s (40 atoms, 6 k-points) to 3.3 min (80 atoms, 3 k-points) on 16 vCPUs (Intel Xeon), summing to 9.6 min.", "Together these used 18 vCPU-hours.", "These runs were for 6 cuts of its faces together."]}}